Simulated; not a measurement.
{"formula": "MnGeO3", "space_group": "Pbca", "property": "relaxed structure and ground state", "method": {"name": "SCAN", "program": "VASP 6.6.1", "in_general": "The crystal is relaxed with density functional theory in VASP, a plane-wave PAW code, using SCAN, a meta-GGA functional, with spin. DFT starts from a learned potential's guess (PET-MAD or PET-OMat) where that lies near the starting structure, and from the starting structure too where the guess goes far. A few collinear magnetic orders are tried wherever a moment survives, and the relaxation keeps the starting symmetry unless such an order lowers it. All this is at 0 K, for perfectly ordered crystals, without zero-point energy, spin–orbit coupling, a Hubbard U or long-range dispersion forces. VASP gives the energies, forces and stresses, and our own optimiser moves the atoms and the cell, with the stress corrected for the finite cutoff."}, "values": {"volume_Å3_per_atom": 12.16, "density_g_per_cm3": 4.79, "formation_energy_eV_per_atom": -1.844, "band_gap_eV": 0.97, "least_direct_gap_eV": 1.02, "magnetic_order": "antiferromagnetic", "net_spin_moment_μB_per_formula_unit": 0.0, "largest_atomic_spin_moment_μB": 4.14}, "structure": {"cell": {"a": 5.46, "b": 19.292, "c": 9.237}, "sites": [["Mn", "8c", 0.1403, 0.1234, 0.1535], ["Mn", "8c", 0.1501, 0.1225, 0.5147], ["Ge", "8c", 0.0361, 0.7293, 0.657], ["Ge", "8c", 0.2017, 0.0277, 0.8369], ["O", "8c", 0.0234, 0.6805, 0.1612], ["O", "8c", 0.0446, 0.6896, 0.489], ["O", "8c", 0.1123, 0.5554, 0.6851], ["O", "8c", 0.1757, 0.5691, 0.9856], ["O", "8c", 0.1795, 0.1934, 0.721], ["O", "8c", 0.1961, 0.563, 0.3384]], "relaxed_in": "SCAN", "starting_structure": "a calculated one from the Materials Project", "before_relaxation": {"space_group": "Pbca", "cell": {"a": 5.474, "b": 19.251, "c": 9.21}, "sites": [["Mn", "8c", 0.1404, 0.1235, 0.1537], ["Mn", "8c", 0.1486, 0.1225, 0.5171], ["Ge", "8c", 0.0368, 0.7293, 0.6567], ["Ge", "8c", 0.1989, 0.0273, 0.8374], ["O", "8c", 0.0247, 0.6803, 0.16], ["O", "8c", 0.0458, 0.6894, 0.4887], ["O", "8c", 0.1146, 0.555, 0.6852], ["O", "8c", 0.1773, 0.5692, 0.9854], ["O", "8c", 0.1793, 0.1936, 0.7212], ["O", "8c", 0.1948, 0.5635, 0.3398]]}}, "notes_on_the_results": {"notes": ["Relaxed MnGeO₃: space group Pbca, 80 atoms in the primitive cell, 12.16 Å³ per atom, 4.79 g/cm³", "Neighbours: Mn1 has 6 O at 2.09 to 2.25 Å [MnO₆ octahedron, angles 80 to 99°]. Mn2 has 6 O at 2.06 to 2.42 Å [MnO₆ octahedron, uneven bonds, angles 71 to 111°]. Ge1 and Ge2 have 4 O at 1.72 to 1.81 Å [GeO₄ tetrahedron, angles 96 to 118°]. O1 and O6 have 1 Ge at 1.74 to 1.75 Å and 3 Mn at 2.14 to 2.25 Å. O2 and O4 have 1 Ge at 1.72 to 1.73 Å and 2 Mn at 2.06 to 2.12 Å. O3 and O5 have 2 Ge at 1.77 to 1.81 Å (122 to 129° apart) and 1 Mn at 2.35 to 2.42 Å. The shortest Mn–Ge distance is 2.98 Å, Mn–Mn 3.09 Å and Ge–Ge 3.17 Å.", "Formation energy: −1.844 eV per atom, from antiferromagnetic δ-Mn (space group Im-3m, not its usual form), Ge (space group Fd-3m) and O₂ molecules.", "Magnetism: antiferromagnetic, with no net moment. Spins are opposed in all of the Mn1–Mn2 pairs at 3.09 Å and in all at 3.19 Å. The spins form (120) layers 1.0 to 1.4 Å apart, two up and two down. The moments within atomic spheres, whose radii are about 0.4 of each atom's shortest bond and so grow with it, are Mn1 ±4.14, Mn2 ±4.10 μB. A doubled cell would be over our limit of 80 atoms, so spins that are one cell apart were parallel in every start.", "This is the lowest state found from nine collinear starts. On the structure relaxed from parallel spins, rougher runs with fewer k-points give the states these energies in meV per Mn, by the share of pairs that are opposed: this order (all of Mn1–Mn2 at 3.13 Å, all of Mn1–Mn1 at 3.26 Å, all of Mn2–Mn2 at 5.00 Å and half of Mn1–Mn2 at 5.05 Å), −14.5; all of Mn1–Mn2 at 3.13 Å, all of Mn1–Mn1 at 3.26 Å, all of Mn2–Mn2 at 5.00 Å and none of Mn1–Mn2 at 5.05 Å, −14.5; all of Mn1–Mn2 at 3.13 Å, none of Mn1–Mn1 at 3.26 Å, all of Mn2–Mn2 at 5.00 Å and none of Mn1–Mn2 at 5.05 Å, −13.4; parallel, 0. With each relaxed and with the full k-points, this state lies 16.2 meV per Mn below parallel spins. The list leaves out further states, from −13.1 up.", "Band gap (SCAN): 0.97 eV, indirect, from the zone-boundary point k = (0.5, 0, 0) to Γ. The least direct gap is 1.02 eV, at Γ. Here k is in the reciprocal axes of the conventional cell."]}, "run_times": {"this_calculation": ["The learned potential PET-OMat, first guess at the structure, which DFT may not use (80 atoms): 13 s on 4 vCPUs (AMD EPYC).", "VASP, SCAN single point, 10 runs (80 atoms, spin-polarised, light settings): from 46 min to 3.2 h (both of those: 12 k-points) on 16 vCPUs, summing to 17 h.", "VASP, SCAN single point, 4 runs (80 atoms, spin-polarised): from 2.0 h (24 k-points) to 3.5 h (48 k-points) on 32 vCPUs, summing to 9.9 h.", "The learned potential PET-OMat, finite-difference Hessian to precondition DFT's relaxation, 3 runs (80 atoms): 17 to 20 s each on 4 vCPUs, summing to 55 s.", "VASP, SCAN relaxation, 3 runs (80 atoms, 12 k-points, spin-polarised): from 2.9 h to 4.1 h (both of those: 4 steps) on 32 vCPUs, summing to 10 h.", "VASP, SCAN single point with band energies (80 atoms, 24 k-points, bands at 59 k-points, spin-polarised): 7.7 h on 32 vCPUs (Intel Xeon).", "Together these used 1164 vCPU-hours."]}}